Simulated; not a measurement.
{"formula": "WS2", "space_group": "P6_3/mmc", "property": "a dopant's or impurity's charge states, levels and formation energy", "of": {"defect": "Li on W's site"}, "series": ["Guests on W's site in WS2 (P6_3/mmc)", "Li on W's site in different crystals"], "results": {"r²SCAN+rVV10": {"method": {"name": "r²SCAN+rVV10 supercell at one k-point, searched from several starting structures in PBEsol, corrected for its size, and set against HSE06's band edges, with the energies of the states that are stable or nearly so from a larger supercell of 114 atoms at four k-points", "program": "VASP 6.6.1 for the supercells and the alignment of the band edges, and our DFT code for the host's permittivities, gap in HSE06 and competing phases, with our own scripts for the search, the relaxations and the size correction", "known_error": "As it's run here, against 16 measured levels of s and p elements on a site (12 in Si or Ge), this method was 0.09 eV off on average, or 7% of the gap (34% at worst), where guessing mid-gap is 31% off. That passed our mark. It gave no value for 2 more. The tests of the method as it's run here weren't blind: the calculation, and our rules for which values count, were refined after results on those cases had been seen, though nothing was fitted to them. Formation energies were checked only for 8 interstitial 3d metals in Si, and were 0.43 eV (16%) from measured ones on average, and mostly too low.", "formation_energies": "They are VASP's, all lowered by 0.02 eV, which is our DFT code's difference from it on single points at a charge of −1, each with its own elements. That is because VASP's PAW files here are lighter."}, "values": {"host_band_gap_in_HSE06_eV": 1.58, "stable_charges": [0, -1, -2, -3], "transition_levels": [{"charges": "0/-1", "above_valence_band_eV": 0.3, "below_conduction_band_eV": 1.28}, {"charges": "-1/-2", "above_valence_band_eV": 0.88, "below_conduction_band_eV": 0.7}, {"charges": "-2/-3", "above_valence_band_eV": 1.35, "below_conduction_band_eV": 0.23}], "formation_energy_with_fermi_level_at_valence_band_top_eV": {"+1": 3.66, "0": 3.55, "-1": 3.85, "-2": 4.73, "-3": 6.08, "-4": 8.41}, "formation_energy_with_fermi_level_in_mid_gap_eV": 3.06, "growth_for_these_energies": {"favours_the_defect": "most", "chemical_potentials_from_elements_at_0_K_eV": {"Li": -2.27, "W": -2.74}, "in_equilibrium_with": ["elemental S", "solid Li₂S from the Materials Project"]}, "unpaired_electrons": {"0": 1, "-1": null, "-2": null, "-3": null}, "capture_of_a_carrier": {"check_of_the_relaxation_energy": {"method": "r²SCAN+rVV10 in VASP, on its own structures, corrected for each cell's size", "in_the_first_supercell_at_one_k_point_eV": 0.04, "in_114_atoms_with_four_k_points_eV": 0.05}, "charge_before": -2, "captures": "hole", "zero_phonon_line_eV": 0.88, "relaxation_energy_eV": 0.04, "mean_phonon_energy_meV": null, "huang_rhys_factor": null, "classical_barrier_to_nonradiative_capture_eV": null, "emission_peak_if_radiative_eV": 0.84, "emission_width_at_300_K_eV": 0.11}}, "bader_charges": {"method": "Bader's partition of r²SCAN+rVV10's density in our DFT code, on VASP's structures and spins, in units of e. They are usually much smaller than formal charges.", "by_the_cell's_charge": {"0": {"guest": 0.87, "atom_that_it_replaces": 1.46, "nearest_neighbours": [{"element": "S", "count": 6, "mean_charge": -0.75, "in_the_perfect_crystal": -0.73}]}, "−1": {"guest": 0.88, "atom_that_it_replaces": 1.46, "nearest_neighbours": [{"element": "S", "count": 6, "mean_charge": -0.79, "in_the_perfect_crystal": -0.73}]}, "−2": {"guest": 0.88, "atom_that_it_replaces": 1.46, "nearest_neighbours": [{"element": "S", "count": 6, "mean_charge": -0.82, "in_the_perfect_crystal": -0.73}]}, "−3": {"guest": 0.88, "atom_that_it_replaces": 1.46, "nearest_neighbours": [{"element": "S", "count": 6, "mean_charge": -0.85, "in_the_perfect_crystal": -0.73}]}}}, "second_code": {"method": "Our DFT code repeated the stable states in r²SCAN+rVV10 as single points on VASP's structures and spins, with its own PAW files and its own energies of the elements. It then searched each for a lower electronic state, with the spin free and the atoms held. The structures, the band edges, any change in a larger supercell and any hydrogen-like estimate are taken from the first calculation, so those aren't checked.", "levels_above_valence_band": {"(0/−1)": {"VASP_eV": 0.3, "dft_eV": 0.29, "difference_as_percent_of_the_gap": -0.8}, "(−1/−2)": {"VASP_eV": 0.88, "dft_eV": 0.87, "difference_as_percent_of_the_gap": -0.7}, "(−2/−3)": {"VASP_eV": 1.35, "dft_eV": 1.34, "difference_as_percent_of_the_gap": -0.7}}, "formation_energy_from_the_elements_in_mid_gap": {"VASP_eV": 3.56, "dft_eV": 3.53, "difference_as_percent": -0.6}, "search_by_charge": {"0": "It found no state more than 0.05 eV lower.", "−1": "It found no state more than 0.05 eV lower.", "−2": "It found no state more than 0.05 eV lower.", "−3": "It found no state more than 0.05 eV lower."}}, "g0w0": {"method": "Our DFT code ran G₀W₀ from r²SCAN, without spin–orbit coupling, on the host's own cell, with a k-mesh of 5×5×2, and on the defect's closed shells, with the supercell's 54 sites and one k-point. A closed shell's quasiparticle gives the level with the atoms held, and our own code corrects that for the cell's size, taking its charge as a point. It also adds the change that treating the layers as dielectric slabs makes to r²SCAN+rVV10's level in that cell. VASP's energy of the relaxation that follows is added where an electron leaves, and subtracted where one arrives. A level that takes several electrons at once is the mean of its steps. These levels weren't converged in the cell's size or checked against measurements, and a d or f level can depend strongly on the functional from which G₀W₀ starts.", "host's_gap_eV": 1.58, "levels": {"(−2/−3)": {"r²SCAN+rVV10's_level_as_percent_of_HSE06's_gap": 85, "doubt": "Our DFT code warned of this quasiparticle, or it mixes several of r²SCAN's orbitals.", "G₀W₀'s_level_above_its_valence_band_eV": 1.51, "as_percent_of_its_gap": 95, "steps": [{"from_charge": -3, "to_charge": -2, "G₀W₀'s_level_with_the_atoms_held_eV": 1.54, "r²SCAN+rVV10's_relaxation_energy_eV": 0.04, "change_in_a_larger_supercell_eV": -0.08}]}}}}, "HSE06": {"method": {"name": "HSE06 supercell at one k-point, with the atoms relaxed from where r²SCAN+rVV10 left them after a search in PBEsol, and corrected for its size, with r²SCAN+rVV10's changes of energy in a larger supercell of 114 atoms at four k-points", "program": "Our DFT code, after the semilocal runs in VASP 6.6.1, with our own scripts for the search, the relaxations and the size correction", "known_error": "As it's run here, against 18 measured levels of s and p elements on a site (13 in Si or Ge), this method was 0.08 eV off on average, or 9% of the gap (36% at worst), and mostly too high, where guessing mid-gap is 32% off. That passed our mark. The tests of the method as it's run here weren't blind: the calculation, and our rules for which values count, were refined after results on those cases had been seen, though nothing was fitted to them."}, "values": {"host_band_gap_eV": 1.59, "stable_charges": [0, -1, -2, -3], "transition_levels": [{"charges": "0/-1", "above_valence_band_eV": 0.15, "below_conduction_band_eV": 1.44}, {"charges": "-1/-2", "above_valence_band_eV": 0.77, "below_conduction_band_eV": 0.82}, {"charges": "-2/-3", "above_valence_band_eV": 1.25, "below_conduction_band_eV": 0.34}], "capture_of_a_carrier": {"check_of_the_relaxation_energy": {"method": "r²SCAN+rVV10 in VASP, on its own structures, corrected for each cell's size", "in_the_first_supercell_at_one_k_point_eV": 0.03, "in_114_atoms_with_four_k_points_eV": 0.03}, "charge_before": -1, "captures": "electron", "zero_phonon_line_eV": 0.82, "relaxation_energy_eV": 0.03, "mean_phonon_energy_meV": null, "huang_rhys_factor": null, "classical_barrier_to_nonradiative_capture_eV": null, "emission_peak_if_radiative_eV": 0.79, "emission_width_at_300_K_eV": 0.09}}}, "DD-RSH-CAM": {"method": {"name": "DD-RSH-CAM supercell at one k-point, with the atoms relaxed from where r²SCAN+rVV10 left them after a search in PBEsol, and corrected for its size, with r²SCAN+rVV10's changes of energy in a larger supercell of 114 atoms at four k-points", "program": "Our DFT code, after the semilocal runs in VASP 6.6.1, with our own scripts for the search, the relaxations and the size correction", "known_error": "As it's run here, against 16 measured levels of s and p elements on a site (13 in Si or Ge), this method was 0.10 eV off on average, or 10% of the gap (42% at worst), and mostly too high, where guessing mid-gap is 31% off. That passed our mark. It gave no value for 2 more. The tests of the method as it's run here weren't blind: the calculation, and our rules for which values count, were refined after results on those cases had been seen, though nothing was fitted to them."}, "values": {"host_band_gap_eV": 1.62, "stable_charges": [0, -1, -2, -3], "transition_levels": [{"charges": "0/-1", "above_valence_band_eV": 0.21, "below_conduction_band_eV": 1.41}, {"charges": "-1/-2", "above_valence_band_eV": 0.83, "below_conduction_band_eV": 0.79}, {"charges": "-2/-3", "above_valence_band_eV": 1.28, "below_conduction_band_eV": 0.34}], "capture_of_a_carrier": {"check_of_the_relaxation_energy": {"method": "r²SCAN+rVV10 in VASP, on its own structures, corrected for each cell's size", "in_the_first_supercell_at_one_k_point_eV": 0.04, "in_114_atoms_with_four_k_points_eV": 0.05}, "charge_before": -2, "captures": "hole", "zero_phonon_line_eV": 0.83, "relaxation_energy_eV": 0.04, "mean_phonon_energy_meV": null, "huang_rhys_factor": null, "classical_barrier_to_nonradiative_capture_eV": null, "emission_peak_if_radiative_eV": 0.79, "emission_width_at_300_K_eV": 0.11}}}}, "agreement": "The functionals r²SCAN+rVV10, HSE06 and DD-RSH-CAM agree that this defect can turn negative (an acceptor level), and that it is stable at a charge of 0, −1, −2 and −3. A level counts here however deep it is, and needn't dope the crystal. Of the levels that can be compared, (0/−1) differs most: r²SCAN+rVV10, HSE06 and DD-RSH-CAM put it 19%, 9% and 13% of the way up their gaps, and differ by 10% of the gap. These results aren't independent: the hybrids start from r²SCAN+rVV10's structures and spins, or from each other's, and try no other charge, and r²SCAN+rVV10 takes HSE06's band edges.", "formation_energy_from_the_elements_in_mid_gap": {"about": "The guest comes from its element at 0 K, and any atom that it replaces returns to its own, so no compound limits their chemical potentials. The Fermi level is in the middle of HSE06's gap, and each method has its own lowest charge there. The elements have r²SCAN's structures and magnetic orders in each method, but for weak moments and moves worth under 0.05 eV, and any change that r²SCAN found in a larger supercell is added in each. Unless it's noted otherwise, the r²SCAN and rev-vdW-DF2 values are VASP's, shifted by our DFT code's difference from it on single points in r²SCAN. The HSE06 value comes from the same code and supercells as its levels, with no dispersion forces. The rev-vdW-DF2 value comes from single points in VASP on r²SCAN's structures and spins, at each charge within 0.5 eV of the lowest in r²SCAN. HSE06's and rev-vdW-DF2's formation energies haven't been checked against measurements. The charge in mid-gap is −1 in r²SCAN+rVV10, −2 in HSE06, −1 in rev-vdW-DF2. HSE06's value rests on elemental W, and a hybrid is poorly suited to a metal with partly filled d bands.", "r²SCAN+rVV10": {"program": "VASP, shifted towards our DFT code", "charge": -1, "energy_eV": 3.53}, "HSE06": {"program": "our DFT code", "charge": -2, "energy_eV": 3.86, "by_charge_with_fermi_level_at_valence_band_top_eV": {"0": 4.53, "−1": 4.68, "−2": 5.45, "−3": 6.7}}, "rev-vdW-DF2": {"program": "VASP, shifted towards our DFT code", "charge": -1, "energy_eV": 3.44}, "agreement": {"on_the_sign": "they agree", "spread_eV": 0.42, "spread_as_percent_of_the_mean_size": 12}}, "explaining_quantities": {"about": "These are for the first supercell, and the charges that came out stable, except those whose energy is only an estimate. Each functional relaxes from the last one's structure, and stops once it's predicted to gain under 8 meV more (16 in r²SCAN, after its first step), so distances may be a few hundredths of an Å off its own minimum, or still the last one's. One k-point can split bonds that should be equal, by as much as 6% for a soft centre in a narrow gap, and so a splitting of that size doesn't show a real distortion. A guest's move off its site may be false too. Orbitals are Kohn–Sham ones at the supercell's one k-point, which misses the band edges, and count from that functional's own valence-band top with no correction for the cell's charge, so they aren't transition levels. The nearest atoms needn't all be bonded.", "host_band_edges_on_r²SCAN+rVV10's_structure_with_the_mean_potentials_aligned": {"r²SCAN+rVV10": {"valence_band_top_eV": 0.0, "conduction_band_bottom_eV": 1.15}, "HSE06": {"valence_band_top_eV": -0.25, "conduction_band_bottom_eV": 1.33}}, "host_static_permittivity_in_r²SCAN_principal_values": [5.4, 13.3, 13.3], "r²SCAN+rVV10": {"moments_and_shares": "within VASP's atomic spheres", "nearest_atoms_of_the_replaced_atom_Å": {"S": [2.4, 2.4, 2.41, 2.41, 2.41, 2.41]}, "by_charge": {"0": {"no_atom_moved_in_this_functional": true, "nearest_atoms_Å": {"S": [2.46, 2.46, 2.46, 2.46, 2.46, 2.47]}, "guest_off_its_site_Å": 0.01, "largest_move_of_a_host_atom_Å": 0.08, "the_cell's_moment_μB": 1, "moment_on_the_guest_μB": 0.0, "highest_filled_orbital": {"eV": -0.31, "percent_on_the_guest": 0}, "lowest_empty_orbital": {"eV": -0.03, "percent_on_the_guest": 0}}, "-1": {"is_settled": false, "no_atom_moved_in_this_functional": true, "nearest_atoms_Å": {"S": [2.45, 2.46, 2.46, 2.46, 2.47, 2.48]}, "guest_off_its_site_Å": 0.02, "largest_move_of_a_host_atom_Å": 0.09, "the_cell's_moment_μB": 2, "moment_on_the_guest_μB": 0.0, "highest_filled_orbital": {"eV": 0.11, "percent_on_the_guest": 0}, "lowest_empty_orbital": {"eV": 0.47, "percent_on_the_guest": 0}}, "-2": {"is_settled": false, "no_atom_moved_in_this_functional": true, "nearest_atoms_Å": {"S": [2.45, 2.46, 2.46, 2.46, 2.47, 2.47]}, "guest_off_its_site_Å": 0.05, "largest_move_of_a_host_atom_Å": 0.11, "the_cell's_moment_μB": 1, "moment_on_the_guest_μB": 0.0, "highest_filled_orbital": {"eV": 0.6, "percent_on_the_guest": 0}, "lowest_empty_orbital": {"eV": 0.92, "percent_on_the_guest": 0}}, "-3": {"is_settled": false, "no_atom_moved_in_this_functional": true, "nearest_atoms_Å": {"S": [2.43, 2.45, 2.45, 2.45, 2.46, 2.47]}, "guest_off_its_site_Å": 0.03, "largest_move_of_a_host_atom_Å": 0.08, "the_cell's_moment_μB": 0, "highest_filled_orbital": {"eV": 0.96, "percent_on_the_guest": 0}, "lowest_empty_orbital": {"eV": 1.35, "percent_on_the_guest": 0}}}}, "HSE06": {"moments_and_shares": "Hirshfeld's and Voronoi's, in our DFT code", "nearest_atoms_of_the_replaced_atom_Å": {"S": [2.39, 2.39, 2.4, 2.4, 2.4, 2.4]}, "by_charge": {"0": {"nearest_atoms_Å": {"S": [2.45, 2.45, 2.45, 2.45, 2.46, 2.46]}, "guest_off_its_site_Å": 0.01, "largest_move_of_a_host_atom_Å": 0.08, "the_cell's_moment_μB": 1, "moment_on_the_guest_μB": 0.01, "highest_filled_orbital": {"eV": -0.45, "percent_on_the_guest": 2}, "lowest_empty_orbital": {"eV": 0.24, "percent_on_the_guest": 2}}, "-1": {"nearest_atoms_Å": {"S": [2.44, 2.45, 2.45, 2.45, 2.46, 2.47]}, "guest_off_its_site_Å": 0.02, "largest_move_of_a_host_atom_Å": 0.09, "the_cell's_moment_μB": 2, "moment_on_the_guest_μB": 0.02, "highest_filled_orbital": {"eV": 0.05, "percent_on_the_guest": 2}, "lowest_empty_orbital": {"eV": 0.86, "percent_on_the_guest": 2}}, "-2": {"nearest_atoms_Å": {"S": [2.44, 2.45, 2.45, 2.45, 2.45, 2.46]}, "guest_off_its_site_Å": 0.05, "largest_move_of_a_host_atom_Å": 0.11, "the_cell's_moment_μB": 1, "moment_on_the_guest_μB": 0.01, "highest_filled_orbital": {"eV": 0.59, "percent_on_the_guest": 2}, "lowest_empty_orbital": {"eV": 1.38, "percent_on_the_guest": 2}}, "-3": {"no_atom_moved_in_this_functional": true, "nearest_atoms_Å": {"S": [2.42, 2.44, 2.44, 2.45, 2.45, 2.46]}, "guest_off_its_site_Å": 0.03, "largest_move_of_a_host_atom_Å": 0.08, "the_cell's_moment_μB": 0, "highest_filled_orbital": {"eV": 1.04, "percent_on_the_guest": 2}, "lowest_empty_orbital": {"eV": 1.78, "percent_on_the_guest": 1}}}}, "DD-RSH-CAM": {"moments_and_shares": "Hirshfeld's and Voronoi's, in our DFT code", "nearest_atoms_of_the_replaced_atom_Å": {"S": [2.39, 2.39, 2.4, 2.4, 2.4, 2.4]}, "by_charge": {"0": {"nearest_atoms_Å": {"S": [2.45, 2.45, 2.45, 2.45, 2.46, 2.46]}, "guest_off_its_site_Å": 0.01, "largest_move_of_a_host_atom_Å": 0.08, "the_cell's_moment_μB": 1, "moment_on_the_guest_μB": 0.01, "highest_filled_orbital": {"eV": -0.39, "percent_on_the_guest": 2}, "lowest_empty_orbital": {"eV": 0.33, "percent_on_the_guest": 2}}, "-1": {"nearest_atoms_Å": {"S": [2.44, 2.45, 2.45, 2.45, 2.46, 2.47]}, "guest_off_its_site_Å": 0.02, "largest_move_of_a_host_atom_Å": 0.09, "the_cell's_moment_μB": 2, "moment_on_the_guest_μB": 0.02, "highest_filled_orbital": {"eV": 0.07, "percent_on_the_guest": 2}, "lowest_empty_orbital": {"eV": 0.92, "percent_on_the_guest": 2}}, "-2": {"nearest_atoms_Å": {"S": [2.44, 2.45, 2.45, 2.46, 2.45, 2.46]}, "guest_off_its_site_Å": 0.05, "largest_move_of_a_host_atom_Å": 0.11, "the_cell's_moment_μB": 1, "moment_on_the_guest_μB": 0.01, "highest_filled_orbital": {"eV": 0.58, "percent_on_the_guest": 2}, "lowest_empty_orbital": {"eV": 1.41, "percent_on_the_guest": 2}}, "-3": {"no_atom_moved_in_this_functional": true, "nearest_atoms_Å": {"S": [2.42, 2.44, 2.44, 2.45, 2.45, 2.46]}, "guest_off_its_site_Å": 0.03, "largest_move_of_a_host_atom_Å": 0.08, "the_cell's_moment_μB": 0, "highest_filled_orbital": {"eV": 1.02, "percent_on_the_guest": 2}, "lowest_empty_orbital": {"eV": 1.83, "percent_on_the_guest": 1}}}}}, "structure": {"host": {"relaxed_in": "r²SCAN+rVV10", "relaxed_by": "our DFT code", "cell": {"a": 3.17, "c": 12.494}, "sites": [["W", "2c", "1/3", "2/3", 0.25], ["S", "4f", "1/3", "2/3", 0.6249]], "starting_structure": "a measured one from the Crystallography Open Database"}, "defect_in_r²SCAN+rVV10": {"supercell_vectors_Å": [[9.511, 0.0, 0.0], [4.756, 8.237, 0.0], [0.0, 0.0, 12.494]], "the_16_nearest_atoms_from_the_guest_by_charge_Å": {"0": [["S", -1.64, -0.93, -1.57], ["S", -1.64, -0.93, 1.57], ["S", -0.01, 1.9, 1.56], ["S", 1.65, -0.95, -1.57], ["S", -0.01, 1.91, -1.56], ["S", 1.65, -0.96, 1.57], ["W", 3.17, 0.0, 0.0], ["W", -1.64, -2.72, -0.01], ["W", 1.55, 2.77, 0.0], ["W", 1.65, -2.72, 0.0], ["W", -3.18, 0.0, 0.01], ["W", -1.56, 2.79, 0.0], ["S", 0.0, -3.6, 1.54], ["S", 0.01, -3.61, -1.54], ["S", -3.16, 1.84, -1.54], ["S", -3.16, 1.85, 1.55]], "-1, not settled": [["S", -1.64, -0.96, 1.55], ["S", -0.02, 1.9, 1.55], ["S", -1.63, -0.95, -1.57], ["S", 1.64, -0.98, 1.54], ["S", -0.02, 1.9, -1.57], ["S", 1.64, -0.98, -1.58], ["W", 1.55, 2.76, -0.01], ["W", 3.17, -0.06, -0.02], ["W", -3.19, -0.04, -0.01], ["W", -1.58, 2.78, -0.01], ["W", -1.63, -2.76, -0.02], ["W", 1.63, -2.77, -0.02], ["S", 3.14, 1.81, 1.53], ["S", 3.14, 1.81, -1.55], ["S", -3.16, 1.81, 1.53], ["S", -3.16, 1.81, -1.56]], "-2, not settled": [["S", -0.04, 1.9, 1.54], ["S", -0.04, 1.9, -1.56], ["S", -1.66, -0.95, 1.54], ["S", 1.63, -0.99, 1.56], ["S", -1.66, -0.94, -1.56], ["S", 1.63, -0.98, -1.58], ["W", 3.15, -0.04, -0.01], ["W", 1.5, 2.79, -0.01], ["W", 1.62, -2.77, -0.01], ["W", -1.63, 2.76, -0.01], ["W", -1.68, -2.74, -0.01], ["W", -3.22, 0.0, -0.01], ["S", 3.1, 1.82, 1.52], ["S", 3.1, 1.82, -1.55], ["S", -0.04, -3.63, 1.52], ["S", -0.04, -3.63, -1.54]], "-3, not settled": [["S", -0.01, 1.89, 1.53], ["S", 1.64, -0.98, 1.53], ["S", -1.65, -0.97, 1.53], ["S", -0.01, 1.89, -1.56], ["S", -1.64, -0.96, -1.56], ["S", 1.64, -0.98, -1.57], ["W", 1.57, 2.76, -0.02], ["W", 3.18, -0.04, -0.02], ["W", -1.58, 2.79, -0.02], ["W", -3.21, -0.04, -0.02], ["W", -1.64, -2.78, -0.02], ["W", 1.64, -2.78, -0.02], ["S", -3.15, 1.81, 1.52], ["S", 3.16, 1.81, 1.53], ["S", 0.0, -3.65, 1.52], ["S", -3.15, 1.81, -1.56]]}}}, "notes": {"on all the methods": ["Charges from +1 to −5 were calculated, in a supercell of 54 atoms whose images lie 9.5 Å apart. There, at one mean-value k-point, away from Γ, VASP relaxed 62 defect structures with PBEsol, and then, with r²SCAN+rVV10, the best at each charge that the defect held. A relaxation stops, often at its first step in the second functional, once it is predicted to gain under 4 meV more in the first or 8 meV in the second (16 after its first step), and that gain is counted. One that runs out of steps may have up to 50 meV left. The size correction (after Kumagai and Oba) uses a static permittivity of 5.4 to 13.3 by axis. That correction takes the crystal as uniform, and served for the search's comparisons of sites, structures and spins in PBEsol and r²SCAN+rVV10, and for relaxation energies. For the formation energies and levels it was then replaced, in each functional and supercell, by a like correction for a Gaussian charge in a stack of dielectric slabs, one for each layer, with 0.8 Å of vacuum between them and the same overall permittivities. That includes a dipole across the nearest gap between layers, whose size was matched to the far atoms' potentials. None of the tests against measurements used the slabs. Of the structures in PBEsol, 32 began from random distortions, at charges of +1, 0, −1, −2, −3 and −4. Where PBEsol left other forms near the best there, the lowest few were relaxed in r²SCAN+rVV10 too. That stage found no clearly lower state that is counted.", "Only the nearest neighbours are listed, so longer bonds may be left out.", "Every value leaves out spin–orbit coupling, which in r²SCAN+rVV10 narrows the host's gap by 0.05 eV (4%).", "The host was relaxed with its symmetry kept. On a coarser k-mesh that both codes took, VASP's gap with the supercell's PAW files differs from our DFT code's in HSE06 by +0.033 eV (+2.1%), and in DD-RSH-CAM by +0.042 eV (+2.6%). The conduction-band bottom is set by our DFT code's gap, so depths below it from VASP's cells would change by as much against VASP's own.", "DD-RSH-CAM's share of exact exchange comes from the electronic permittivity in r²SCAN, and wasn't made self-consistent. Fitted to the screening in the random-phase approximation on r²SCAN's bands, its inverse range is 1.40 Å⁻¹.", "The search can still miss a lower structure. In 91 settled defects of a random sample, twelve further random starting structures at each charge that they held lowered the least energy at some Fermi level by over 0.1 eV in 11, in r²SCAN's first supercell. The median of those falls was 0.4 eV (17% of the gap), and the largest 1.9 eV. Counting unstable charges too, 27 of 424 states fell by over 0.1 eV. This record's values include no such further random structures.", "To scale any error here, 0.1 eV is 6.3% of this crystal's gap in HSE06. The tests and other runs of ours that the methods' notes cite mostly used earlier builds of the programs."], "on r²SCAN+rVV10": ["Aligned by the mean electrostatic potential, HSE06's valence-band top lies 0.25 eV below r²SCAN+rVV10's, and its conduction-band bottom 0.19 eV above r²SCAN+rVV10's, whose gap is 1.15 eV with the supercell's settings. Unless it is said below, a deep level stays put while those edges move, so its depth changes by that edge's shift.", "With r²SCAN+rVV10, VASP also relaxed the states that are stable or nearly so in a larger supercell, of 114 atoms whose images lie 13.8 Å apart, and corrected them likewise. That changed their energies by −0.08 eV at 0, −0.12 eV at −1, −0.13 eV at −2 and −0.21 eV at −3. In that cell they and the perfect crystal were last relaxed with four k-points in place of one, which by itself changed their energies by up to 0.04 eV. One more state was run in that cell, but at a charge of +1, a filled level lies too near an empty one there to be sure that it holds its electrons, so its energy is less sure. The results include those changes, while the structures and the relaxation that follows a capture are the first cell's. Any other charge takes the change of the nearest one that was repeated. Counting from the valence-band top, the first cell alone gave (0/−1) at 0.34 eV; (−1/−2) at 0.89 eV; (−2/−3) at 1.43 eV. A still larger cell might move the formation energy by up to as much again, either way.", "No positive state was found to be stable in the gap (though the crossing (+1/0) lies only 0.11 eV inside the valence band).", "At a charge of −3, it has 6 S at 2.43 to 2.47 Å, where W had 6 S at 2.41 Å. At a charge of −2, with one unpaired electron and 65% of the atoms' spin on three W, it has 6 S at 2.45 to 2.47 Å, where W had 6 S at 2.41 Å. At a charge of −1, with two unpaired electrons and 81% of the atoms' spin on six W, it has 6 S at 2.45 to 2.48 Å, where W had 6 S at 2.41 Å. At a charge of 0, with one unpaired electron and 75% of the atoms' spin on four W, it has 6 S at 2.46 Å, where W had 6 S at 2.41 Å.", "At a charge of −2 the defect can capture a hole from the valence-band top, which frees 0.88 eV. The atoms then move, by 1.0 amu^½ Å in mass-weighted distance, and give 0.04 eV to phonons, so the emission peaks at 0.84 eV. They relax too little within the cell for the phonons' energy to be told from noise, but by a classical estimate the band is 0.11 eV wide at half its height at 300 K. As it came, that energy is 28 meV, for a Huang–Rhys factor of 1.4, which is only for information. The two states' parabolas cross 4.4 eV up, which is the classical barrier to capture without light. Any error in HSE06's gap passes into these energies. With so little relaxation the barrier can't be told from noise either. In our tests of an earlier version of this method in GaN, emission peaks were 0.15 to 0.9 eV too low, or 4 to 26% of its gap.", "Each layer's mean position in its plane was held, since in a supercell one defect can make whole layers slide, as it couldn't in a large crystal. The spin isn't settled, since in the first supercell, with no unpaired electrons the charge of −1 lies only about 0.06 eV higher than with two; and with three unpaired electrons the charge of −2 lies only about 0.12 eV higher than with one; and with two unpaired electrons the charge of −3 lies only about 0.09 eV higher than with none. That near the conduction-band bottom, and at so high a charge, (−2/−3) may not lie in the gap at all, given the error of the correction for the cell's size.", "At a charge of −4, where it isn't stable, the last carriers may be the band's own, which only so small a cell holds near the defect. The size correction reaches 2.5 eV in the first supercell, so the energy at a charge of −4 is less sure.", "The chemical potentials rest on energies at 0 K in r²SCAN+rVV10, by our DFT code, of the elements, the host and any competing phases, each relaxed within its symmetry and searched for lower magnetic states in small cells. Those phases were picked from lists of known and predicted crystals by earlier calculations and learned potentials' estimates, so one may have been missed. Unmeasured cells that seem to be only the host with a little of the guest weren't counted."], "on HSE06": ["Our DFT code then relaxed the perfect cell and ten of the defect's structures in HSE06, on the same lattice but without dispersion forces. The perfect cell's atoms moved by up to 0.01 Å, which gained 0.04 eV, and the defect's structures were given the same moves beforehand. The valence-band top and the gap of 1.59 eV are HSE06's by our DFT code for the crystal's own cell, whose atoms were relaxed likewise, but on a k-mesh and with its symmetry kept. That widened the gap by 0.01 eV.", "At each structure's end our DFT code searched for a lower electronic state, with the net spin free. The atoms were held in that search, so it can miss a state that is lower only once they have moved. For the states that count it found none more than 0.03 eV lower.", "With r²SCAN+rVV10, VASP also relaxed the states that are stable or nearly so in a larger supercell, of 114 atoms whose images lie 13.8 Å apart, and corrected them likewise. That changed their energies by −0.08 eV at 0, −0.12 eV at −1, −0.13 eV at −2 and −0.21 eV at −3. In that cell they and the perfect crystal were last relaxed with four k-points in place of one, which by itself changed their energies by up to 0.04 eV. One more state was run in that cell, but at a charge of +1, a filled level lies too near an empty one there to be sure that it holds its electrons, so its energy is less sure. HSE06 wasn't run in that cell, and its energies at those charges are given the same changes. Any other charge takes the change of the nearest one that was repeated.", "As the Fermi level rises through the gap, the defect's charge goes from 0 to −1, then −2, then −3. (0/−1) lies 0.15 eV above the valence-band top and 1.44 eV below the conduction-band bottom. (−1/−2) lies 0.77 eV above the valence-band top and 0.82 eV below the conduction-band bottom. (−2/−3) lies 1.25 eV above the valence-band top and 0.34 eV below the conduction-band bottom. No positive state was found to be stable in the gap (though the crossing (+1/0) lies only 0.27 eV inside the valence band).", "Counting from the valence-band top, the study from r²SCAN+rVV10's energies, in HSE06's gap of 1.58 eV on r²SCAN's structure, has (0/−1) at 0.30 eV; (−1/−2) at 0.88 eV; (−2/−3) at 1.35 eV.", "At a charge of −3, it has 6 S at 2.42 to 2.46 Å, where W had 6 S at 2.40 Å. At a charge of −2, with one unpaired electron and 73% of the atoms' spin on five W, it has 6 S at 2.44 to 2.46 Å, where W had 6 S at 2.40 Å. At a charge of −1, with two unpaired electrons and 70% of the atoms' spin on six W, it has 6 S at 2.44 to 2.47 Å, where W had 6 S at 2.40 Å. At a charge of 0, with one unpaired electron and 72% of the atoms' spin on four W, it has 6 S at 2.45 Å, where W had 6 S at 2.40 Å.", "The defect's own relaxation in HSE06 gained 0.01 eV at +1, 0.01 eV at 0, 0.01 eV at −1, 0.01 eV at −2, 0.00 eV at −3 and 0.04 eV at −4.", "At a charge of −1 the defect can capture an electron from the conduction-band bottom, which frees 0.82 eV. The atoms then move, by 1.0 amu^½ Å in mass-weighted distance, and give 0.03 eV to phonons, so the emission peaks at 0.79 eV. They relax too little within the cell for the phonons' energy to be told from noise, but by a classical estimate the band is 0.09 eV wide at half its height at 300 K. As it came, that energy is 29 meV, for a Huang–Rhys factor of 1.0, which is only for information. The two states' parabolas cross 5.4 eV up, which is the classical barrier to capture without light. Any error in HSE06's gap passes into these energies. With so little relaxation the barrier can't be told from noise either. This hybrid's light, as it's calculated here, wasn't checked against measurement.", "Each layer's mean position in its plane was held, since in a supercell one defect can make whole layers slide, as it couldn't in a large crystal."], "on DD-RSH-CAM": ["Our DFT code then relaxed the perfect cell and ten of the defect's structures in DD-RSH-CAM, on the same lattice but without dispersion forces. The perfect cell's atoms moved by up to 0.01 Å, which gained 0.03 eV, and the defect's structures were given the same moves beforehand. The valence-band top and the gap of 1.62 eV are DD-RSH-CAM's by our DFT code for the crystal's own cell, whose atoms were relaxed likewise, but on a k-mesh and with its symmetry kept. That widened the gap by 0.01 eV. DD-RSH-CAM's share of exact exchange falls from 100% at short range to 9% at long range, which is the inverse of the crystal's electronic permittivity, and is half way between at 0.3 Å. Where a band edge is made of d levels whose shell isn't full, DD-RSH-CAM's gap can be far too wide: by 1 to 3 eV in the monoxides from MnO to NiO (Liu et al., 2020, J. Phys.: Condens. Matter 32, 015502). In our tests it is 0.7 eV too wide in TiO₂, whose shell is empty, and in LiCoO₂, whose cobalt has no moment, it is 6.5 eV where HSE06 gives 4.2.", "At each structure's end our DFT code searched for a lower electronic state, with the net spin free. The atoms were held in that search, so it can miss a state that is lower only once they have moved. For the states that count it found none more than 0.03 eV lower.", "With r²SCAN+rVV10, VASP also relaxed the states that are stable or nearly so in a larger supercell, of 114 atoms whose images lie 13.8 Å apart, and corrected them likewise. That changed their energies by −0.08 eV at 0, −0.12 eV at −1, −0.13 eV at −2 and −0.21 eV at −3. In that cell they and the perfect crystal were last relaxed with four k-points in place of one, which by itself changed their energies by up to 0.04 eV. One more state was run in that cell, but at a charge of +1, a filled level lies too near an empty one there to be sure that it holds its electrons, so its energy is less sure. DD-RSH-CAM wasn't run in that cell, and its energies at those charges are given the same changes. Any other charge takes the change of the nearest one that was repeated.", "As the Fermi level rises through the gap, the defect's charge goes from 0 to −1, then −2, then −3. (0/−1) lies 0.21 eV above the valence-band top and 1.41 eV below the conduction-band bottom. (−1/−2) lies 0.83 eV above the valence-band top and 0.79 eV below the conduction-band bottom. (−2/−3) lies 1.28 eV above the valence-band top and 0.34 eV below the conduction-band bottom. No positive state was found to be stable in the gap (though the crossing (+1/0) lies only 0.20 eV inside the valence band).", "Counting from the valence-band top, the study from r²SCAN+rVV10's energies, in HSE06's gap of 1.6 eV, has (0/−1) at 0.30 eV; (−1/−2) at 0.88 eV; (−2/−3) at 1.35 eV. That puts (0/−1) 1.28 eV, (−1/−2) 0.70 eV and (−2/−3) 0.23 eV below HSE06's conduction-band bottom.", "At a charge of −3, it has 6 S at 2.42 to 2.46 Å, where W had 6 S at 2.40 Å. At a charge of −2, with one unpaired electron and 64% of the atoms' spin on four W, it has 6 S at 2.44 to 2.46 Å, where W had 6 S at 2.40 Å. At a charge of −1, with two unpaired electrons and 70% of the atoms' spin on six W, it has 6 S at 2.44 to 2.47 Å, where W had 6 S at 2.40 Å. At a charge of 0, with one unpaired electron and 70% of the atoms' spin on four W, it has 6 S at 2.46 Å, where W had 6 S at 2.40 Å.", "The defect's own relaxation in DD-RSH-CAM gained 0.01 eV at +1, 0.01 eV at 0, 0.01 eV at −1, 0.01 eV at −2, 0.00 eV at −3 and 0.00 eV at −4.", "At a charge of −2 the defect can capture a hole from the valence-band top, which frees 0.83 eV. The atoms then move, by 1.1 amu^½ Å in mass-weighted distance, and give 0.04 eV to phonons, so the emission peaks at 0.79 eV. They relax too little within the cell for the phonons' energy to be told from noise, but by a classical estimate the band is 0.11 eV wide at half its height at 300 K. As it came, that energy is 29 meV, for a Huang–Rhys factor of 1.5, which is only for information. The two states' parabolas cross 3.7 eV up, which is the classical barrier to capture without light. Any error in DD-RSH-CAM's gap passes into these energies. With so little relaxation the barrier can't be told from noise either. This hybrid's light, as it's calculated here, wasn't checked against measurement.", "Each layer's mean position in its plane was held, since in a supercell one defect can make whole layers slide, as it couldn't in a large crystal."]}, "run_times": ["HSE06 single point, with a search for lower states, in our DFT code (54 atoms): 12 s on one H200.", "HSE06 relaxation, with a search for lower states, in our DFT code, 11 runs (54 atoms): 17 to 53 s each on one H200.", "HSE06 band edges of the host in our DFT code (6 atoms): 5 s on 16 vCPUs (AMD EPYC).", "HSE06 relaxation of the host's own cell in our DFT code (6 atoms): 15 s on 8 vCPUs (AMD EPYC).", "HSE06 band edges of the host in our DFT code (6 atoms): 19 s on 8 vCPUs (AMD EPYC).", "DD-RSH-CAM single point, with a search for lower states, in our DFT code, 2 runs (54 atoms): 21 to 22 s each on one H200.", "DD-RSH-CAM relaxation, with a search for lower states, in our DFT code, 11 runs (54 atoms): 12 to 73 s each on one H200.", "DD-RSH-CAM band edges of the host in our DFT code (6 atoms): 8 s on 16 vCPUs (AMD EPYC).", "DD-RSH-CAM relaxation of the host's own cell in our DFT code (6 atoms): 13 s on 8 vCPUs (AMD EPYC).", "DD-RSH-CAM band edges of the host in our DFT code (6 atoms): 12 s on 8 vCPUs (AMD EPYC).", "HSE06 single point, with a search for lower states, in our DFT code (54 atoms): 16 s on one H100.", "HSE06 single point of a reference in our DFT code, 2 runs (1 atoms): 14 to 20 s each on 8 vCPUs (AMD EPYC, Intel Xeon).", "r²SCAN+rVV10 single point, with a search for lower states, in our DFT code, 5 runs (54 atoms): 75 to 198 s each on 8 vCPUs (AMD EPYC, Intel Xeon).", "r²SCAN+rVV10 single point of a reference in our DFT code, 2 runs (1 atoms): 5 to 7 s each on 8 vCPUs (Intel Xeon).", "G₀W₀ of the host in our DFT code (6 atoms): 26 s on 16 vCPUs (Intel Xeon).", "G₀W₀ of a doped supercell in our DFT code (54 atoms): 83 s on 16 vCPUs (Intel Xeon)."]}